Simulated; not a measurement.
{"formula": "TmTc2", "space_group": "P6_3/mmc", "property": "plasma frequency and Fermi velocity", "method": {"name": "r²SCAN", "program": "Our DFT code and BoltzTraP2 26.3.1", "known_error": "In our tests on 28 metals, its plasma frequencies missed the measured ones by 13% in the median and were mostly too high, most of all in the magnets Fe and FeSn, at 1.7 and 2.6 times the measured."}, "notes": ["BoltzTraP2 interpolated the bands from 512 irreducible k-points. The sums over the Fermi surface are at 300 K, without spin–orbit coupling. The plasma frequency is Drude's, unscreened. All electrons are taken to have one mean free path λ, which isn't calculated. Correlations that make electrons heavier are left out.", "The remaining notes are on the crystal's structure and ground state.", "Tm is calculated as trivalent, with its 4f electrons held in the core, so their moment and levels are left out. Its PAW file is pslibrary's, regenerated with an added f projector that was set by agreement with VASP."], "structure": {"cell": {"a": 5.306, "c": 8.769}, "sites": [["Tm", "4f", "1/3", "2/3", 0.0626], ["Tc", "2a", 0, 0, 0], ["Tc", "6h", 0.8284, 0.6568, 0.25]], "relaxed_in": "r²SCAN", "starting_structure": "a calculated one from the Materials Project"}, "values": {"plasma_frequency_eV": 4.05, "rms_fermi_velocity_1e5_m_per_s": 3.07, "resistivity_times_mean_free_path_1e-16_ohm_m2": 11.0, "lowest_plasma_frequency_eV": 3.73, "highest_plasma_frequency_eV": 4.2, "resistivity_times_mean_free_path_along_best_axis_1e-16_ohm_m2": 10.5, "resistivity_times_mean_free_path_along_worst_axis_1e-16_ohm_m2": 12.2}, "ground_state": {"method": "r²SCAN", "program": "our DFT code", "energy_above_hull_meV_per_atom": 0, "magnetic_order_without_4f_moments": "none"}, "notes_on_the_results": {"notes": ["The plasma frequency is 4.20 eV in the ab plane and 3.73 along c, with a root mean square of 4.05. On their own k-mesh, these sums have 1.19 states per eV and atom at the Fermi level.", "The resistivity times λ is 10.5 × 10⁻¹⁶ Ω m² in the ab plane and 12.2 along c, with a harmonic mean of 11.0."]}, "run_times": {"this_property": ["Our DFT code, r²SCAN single point with band energies (12 atoms, 320 k-points, bands at 48 k-points): 23 s on 4 vCPUs (AMD EPYC).", "Our DFT code, r²SCAN single point with band energies, 6 runs (12 atoms, 320 k-points): from 17 s (bands at 100 k-points) to 28 s (bands at 320 k-points) on 16 vCPUs (AMD EPYC), summing to 2.3 min.", "BoltzTraP2, band interpolation and Boltzmann transport, 4 runs (12 atoms, 14 bands): from 10 s (48 irreducible k-points) to 15 s (512 irreducible k-points) on 4 vCPUs (Intel Xeon), summing to 46 s.", "Together these used 41 vCPU-minutes."]}}